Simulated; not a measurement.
{"subject": "A step of wet etching: the Si–Si bond of Si(OH)–Si at a corner of a ten-atom cage cut from silicon and capped with H, as on a (111) face, attacked in water by H₂O₂ with HCl, as an oxidant, with 3 further water molecules", "context": "The cluster is a free molecule that stands for one site of silicon, with no lattice to hold it. The etchant is met in the SC-2 clean. Clusters and etchants are crossed systematically, so this needn't be a workable etch, and one step's rate isn't a film's etch rate.", "cluster_smiles": "O[Si:1]12[SiH2][SiH]3[SiH2][SiH]([SiH2][SiH]([SiH2]3)[SiH2:2]1)[SiH2]2", "etchant_smiles": "[OH:3][OH:4].Cl", "numbered_atoms": "1 is the centre, 2 leaves it, and 3 or an atom like it attacks, and parts from 4. Protons on N, O, S and halogens are free to move, so the names are of the starting forms.", "total_charge": 0, "method": {"search": "A learned potential (OrbMol-v2), with a correction for the solvent that we fitted to DFT, searched at random for the complexes, intermediates and saddles, with protons passing directly or by way of the other molecules. It kept only paths on which the named etchant breaks the named bond, though a water may bind the centre too, and which leave the cluster's other bonds whole. So an attack by another of the molecules, on another bond or on a capping group may be faster. Most of that search ran on a quicker network that we taught to copy the potential, which then refined the lowest. All structures are closed shells, so no path by way of radicals, or of the solid's own electrons and holes, was searched.", "structures_and_vibrations": "B3LYP-D4 in PySCF, in a C-PCM continuum of water with SMD's radii (but at least 2 Å for metals), then converged the lowest candidates, followed each saddle downhill to both its ends by relaxations in short steps, and gave the vibrations, by differences of its forces. Its basis is def2-SVP on H to F, and def2-TZVP on heavier atoms without the main groups' f functions, with diffuse functions on N, chalcogens and halogens. Every structure, vibration and energy here is from DFT or beyond. ", "energies": "Final energies are single points by PySCF, in the def2-TZVPD basis with density fitting, in SMD's continuum of water at 25 °C, with SMD18's radii for Br and I and at least 2 Å for each metal. Elements past Kr have def2's scalar-relativistic core potentials, and there is no other relativity, no spin–orbit coupling and no counterpoise correction. The second continuum is C-PCM, with 1.2 times the van der Waals radii (1.32 Å for H, and at least 2.4 Å for metals) and no surface tensions. The values in a vacuum are on the same structures. There most ions with two or more negative charges don't bind their last electrons, which only the basis holds in. CCSD(T) is a composite estimate of its basis limit in a vacuum, with ωB97M-V's solvation energy added: Hartree–Fock in quadruple zeta, MP2's correlation extrapolated from triple and quadruple zeta (both by PySCF), and Psi4's DLPNO-CCSD(T) less its local MP2 in triple zeta, with its normal cut-offs, but for a tight one on pairs and looser ones on triples. The bases are jun-cc-pV(n+d)Z for H, B to F and Al to Cl, cc-pwCVnZ for the d block, and aug-cc-pwCVnZ less its highest diffuse shell for the heavier p block, with core potentials from Cu on. The d block's outer cores and the heavier p block's d shells are correlated, and other cores are frozen. On 14 small reactions of ours, the local approximation was 0.014 eV (0.6% of their mean size) from canonical CCSD(T) on average, and at most 0.04 eV (3%), and bound every complex a little too weakly.", "charges_and_bond_orders": "Charges, Wiberg's bond orders (both in intrinsic atomic orbitals) and frontier levels are ωB97M-V's in SMD. Atoms are numbered by their lines in that point's own structure, and angles are in degrees.", "free_energies": "A free energy adds to each method's energy the zero-point and thermal terms of a rigid rotor and harmonic oscillator, with Grimme's free-rotor entropy for soft modes, at 1 mol/L. Each state is the lowest arrangement that was found for it, with no symmetry number or entropy of conformers, so values are for one bond. Changes of conformer and of hydrogen bonds, the moves of protons away from an intermediate's centre or within the reactants' and products' complexes, and a metal's uptake of water are all taken to be fast.", "barriers_and_rates": "The barrier is the largest rise in free energy along the path, from the separate reactants, their complex, or any intermediate that is reached before that rise's top. B3LYP-D4, with estimated thermal terms, judges which minima off the path are so reached. But where such a minimum seemed deep enough to raise the barrier, and its way in lay within about 30 kJ/mol of that top, ωB97M-V at 25 °C settles it for all methods. Every method's barrier is along the path that is lowest by ωB97M-V, which needn't be its own lowest. Rates are Eyring's, with no tunnelling or recrossing. The continuum is that of pure water at 25 °C at every temperature, which is a rough stand-in for a hot or concentrated bath, and its own entropy is counted in the energy. Bringing molecules together costs a gas's entropy here, so a barrier from the separate reactants probably grows too fast with temperature, by roughly 15 kJ/mol in 100 K, and these rates give no reliable activation energy."}, "known_errors": "These calculations missed their check against measurements, in every method. On 31 measured rates of molecules in water, ωB97M-V's barriers are 13 kJ/mol (17%) off on average, which is over a hundredfold in rate. It orders 49 of 53 clearly different pairs of molecules' rates rightly, but its differences are about as far off as the measured ones are large. Against 19 etch rates of Si, Ge and their compounds, each taken as one site's barrier, it's 27 kJ/mol (30%) off, and orders only 16 of 21 clear pairs rightly, so it doesn't predict selectivities. Its 22 activation energies are 30 kJ/mol (51%) too low on average. No molecule tested an oxidation, fluoride's attack on Si, or any bond of Si or Ge but Si–O, and nothing tested HfO₂, ZrO₂, a low-k film or any III–V compound but AlN. For Si–Si and Si–H bonds, ωB97M-V's barriers are 4 kJ/mol (5%) off on average against five etch rates of silicon, in baths with no oxidant. In our oxidations by peroxides, ωB97M-V is on average 14 kJ/mol (about 12% of the barrier) above CCSD(T) at 100 highest saddles whose O–O is over 1.7 Å, by up to 49, but on average level with it at 292 shorter ones. So a barrier with a long O–O is probably too high, and its choice between two mechanisms with unlike O–O lengths is unreliable. The products' complex is the lowest oxidised form that was found, which may lie further steps beyond the last saddle. In our own tests, three new searches in place of the one, with an earlier and less thorough way of following them up, moved 102 barriers by 4 kJ/mol (6%) on average, 13 of them by over 10, and by at most 26. Converging and vibrating the structures again in a triple-zeta basis on every atom moved 21 smaller cases' barriers by 1.2 kJ/mol (1.4%) on average, and by at most 4. The forces leave out the grid's response. Adding it, on a finer grid, moved 34 structures' free energies by 0.3 kJ/mol on average (0.4% of a typical barrier), and by at most 3.", "separate_reactants": {"about": "The zero of every level is the cluster alone at 1 mol/L, and the etchant together with its waters at 1 mol/L, each in the continuum. That leaves out the coming together of Cl⁻, H₃O⁺ and H₂O₂ from a dilute bath, whose free energy is +42 kJ/mol by ωB97M-V at 1 mol/L, from three waters round each.", "cluster": {"centre": "Si2", "centre's_charge": 0.55, "centre's_neighbours": [{"atoms": "Si2–Si10", "group": "SiH₂(Si), which leaves", "length_ang": 2.346, "bond_order": 0.97, "charge": 0.21}, {"atoms": "Si2–O1", "group": "OH", "length_ang": 1.681, "bond_order": 0.74, "charge": -0.9, "hydrogen_bonds_accepted": 0, "angle_from_the_leaving_atom": 106}, {"atoms": "Si2–Si3", "group": "SiH₂(Si)", "length_ang": 2.354, "bond_order": 0.95, "charge": 0.19, "angle_from_the_leaving_atom": 109}, {"atoms": "Si2–Si11", "group": "SiH₂(Si)", "length_ang": 2.354, "bond_order": 0.95, "charge": 0.19, "angle_from_the_leaving_atom": 109}], "highest_filled_eV": -9.051, "lowest_empty_eV": 0.163}, "etchant_with_its_waters": {"molecules": "H₂O₂ + Cl⁻ + H₃O⁺ + 2 H₂O", "highest_filled_eV": -9.955}}, "mechanism": "oxidation in several steps", "lowest_path_found": [{"point": "the reactants' complex", "molecules": "Si₁₀H₁₆O + H₂O₂ + Cl⁻ + H₃O⁺ + 2 H₂O", "free_energy_at_25_C_kJ_per_mol": {"ωB97M-V": 20.3, "PBE0-D3(BJ)": 16.1, "r²SCAN-D4": 16.7, "LC-ωPBE-D3(BJ)": 19.6, "ωB97M-V in C-PCM": 18.6}, "energy_without_thermal_terms_by_ωB97M-V_kJ_per_mol": -40.5, "centre": "Si2", "centre's_charge": 0.5, "centre's_neighbours": [{"atoms": "Si2–Si10", "group": "SiH₂(Si), which leaves", "length_ang": 2.35, "bond_order": 0.96, "charge": 0.2}, {"atoms": "Si2–O1", "group": "OH", "length_ang": 1.693, "bond_order": 0.71, "charge": -0.83, "hydrogen_bonds_accepted": 2, "angle_from_the_leaving_atom": 111}, {"atoms": "Si2–Si3", "group": "SiH₂(Si)", "length_ang": 2.35, "bond_order": 0.96, "charge": 0.2, "angle_from_the_leaving_atom": 110}, {"atoms": "Si2–Si11", "group": "SiH₂(Si)", "length_ang": 2.345, "bond_order": 0.97, "charge": 0.22, "angle_from_the_leaving_atom": 110}]}, {"point": "saddle 1", "what": "Between the two ends of its descents, Si2–O13 forms and H42 moves from O13 to O17.", "unstable_mode_per_cm": "159i", "that_mode_mostly_changes": ["O13–H42", "Si2–O13", "O17–H42"], "free_energy_at_25_C_kJ_per_mol": {"ωB97M-V": 92.9, "PBE0-D3(BJ)": 90.0, "r²SCAN-D4": 80.8, "LC-ωPBE-D3(BJ)": 97.0, "ωB97M-V in C-PCM": 98.4}, "energy_without_thermal_terms_by_ωB97M-V_kJ_per_mol": 43.0, "centre": "Si2", "centre's_charge": 0.68, "centre's_neighbours": [{"atoms": "Si2–Si10", "group": "SiH₂(Si), which leaves", "length_ang": 2.365, "bond_order": 0.92, "charge": 0.19}, {"atoms": "Si2–O1", "group": "OH", "length_ang": 1.709, "bond_order": 0.68, "charge": -0.87, "hydrogen_bonds_accepted": 1, "angle_from_the_leaving_atom": 121}, {"atoms": "Si2–Si3", "group": "SiH₂(Si)", "length_ang": 2.352, "bond_order": 0.93, "charge": 0.17, "angle_from_the_leaving_atom": 121}, {"atoms": "Si2–Si11", "group": "SiH₂(Si)", "length_ang": 2.446, "bond_order": 0.82, "charge": 0.07, "angle_from_the_leaving_atom": 96}, {"atoms": "Si2–O13", "group": "O(O)", "length_ang": 2.071, "bond_order": 0.27, "charge": -0.49, "hydrogen_bonds_accepted": 1, "angle_from_the_leaving_atom": 82}], "other_changing_bonds": [{"atoms": "O13–H42", "length_ang": 1.349, "bond_order": 0.3}, {"atoms": "O17–H42", "length_ang": 1.101, "bond_order": 0.54}]}, {"point": "intermediate 1", "what": "an adduct", "molecules": "Si₁₀H₁₇O₃⁻ + Cl⁻ + 2 H₃O⁺ + H₂O", "free_energy_at_25_C_kJ_per_mol": {"ωB97M-V": 85.6, "PBE0-D3(BJ)": 83.9, "r²SCAN-D4": 75.6, "LC-ωPBE-D3(BJ)": 90.4, "ωB97M-V in C-PCM": 90.1}, "energy_without_thermal_terms_by_ωB97M-V_kJ_per_mol": 35.3, "centre": "Si2", "centre's_charge": 0.69, "centre's_neighbours": [{"atoms": "Si2–Si10", "group": "SiH₂(Si), which leaves", "length_ang": 2.353, "bond_order": 0.94, "charge": 0.18}, {"atoms": "Si2–O1", "group": "OH", "length_ang": 1.744, "bond_order": 0.62, "charge": -0.81, "hydrogen_bonds_accepted": 1, "angle_from_the_leaving_atom": 116}, {"atoms": "Si2–Si3", "group": "SiH₂(Si)", "length_ang": 2.371, "bond_order": 0.9, "charge": 0.17, "angle_from_the_leaving_atom": 120}, {"atoms": "Si2–Si11", "group": "SiH₂(Si)", "length_ang": 2.464, "bond_order": 0.79, "charge": 0.07, "angle_from_the_leaving_atom": 96}, {"atoms": "Si2–O13", "group": "O(O)", "length_ang": 1.952, "bond_order": 0.37, "charge": -0.51, "hydrogen_bonds_accepted": 1, "angle_from_the_leaving_atom": 91}]}, {"point": "saddle 2", "what": "Between the two ends of its descents, Si10–O13 forms, Si2–Si10 breaks, O12–O13 breaks and H35 moves from O17 to O12.", "unstable_mode_per_cm": "434i", "that_mode_mostly_changes": ["O12–O13", "Si10–O13", "O12–H35"], "free_energy_at_25_C_kJ_per_mol": {"ωB97M-V": 113.0, "PBE0-D3(BJ)": 102.3, "r²SCAN-D4": 72.9, "LC-ωPBE-D3(BJ)": 135.5, "ωB97M-V in C-PCM": 120.5}, "energy_without_thermal_terms_by_ωB97M-V_kJ_per_mol": 56.3, "centre": "Si2", "centre's_charge": 0.82, "centre's_neighbours": [{"atoms": "Si2–Si10", "group": "SiH₂(Si), which leaves", "length_ang": 2.434, "bond_order": 0.75, "charge": 0.18}, {"atoms": "Si2–O1", "group": "OH", "length_ang": 1.736, "bond_order": 0.62, "charge": -0.82, "hydrogen_bonds_accepted": 1, "angle_from_the_leaving_atom": 123}, {"atoms": "Si2–Si3", "group": "SiH₂(Si)", "length_ang": 2.475, "bond_order": 0.76, "charge": 0.04, "angle_from_the_leaving_atom": 90}, {"atoms": "Si2–Si11", "group": "SiH₂(Si)", "length_ang": 2.36, "bond_order": 0.91, "charge": 0.15, "angle_from_the_leaving_atom": 123}, {"atoms": "Si2–O13", "group": "O(O)", "length_ang": 1.767, "bond_order": 0.52, "charge": -0.57, "hydrogen_bonds_accepted": 0, "angle_from_the_leaving_atom": 73}], "other_changing_bonds": [{"atoms": "Si10–O13", "length_ang": 2.552, "bond_order": 0.14}, {"atoms": "O12–O13", "length_ang": 1.606, "bond_order": 0.81}, {"atoms": "O12–H35", "length_ang": 1.416, "bond_order": 0.25}, {"atoms": "O17–H35", "length_ang": 1.069, "bond_order": 0.58}]}, {"point": "the products' complex", "molecules": "Si₁₀H₁₆O₂ + H₃O⁺ + Cl⁻ + 3 H₂O", "free_energy_at_25_C_kJ_per_mol": {"ωB97M-V": -489.6, "PBE0-D3(BJ)": -468.6, "r²SCAN-D4": -479.3, "LC-ωPBE-D3(BJ)": -483.0, "ωB97M-V in C-PCM": -494.4}, "energy_without_thermal_terms_by_ωB97M-V_kJ_per_mol": -551.6, "centre": "Si2", "centre's_charge": 1.05, "centre's_neighbours": [{"atoms": "Si2–Si10", "group": "SiH₂(O)(Si), which leaves", "length_ang": 3.135, "bond_order": 0, "charge": 0.84}, {"atoms": "Si2–O1", "group": "OH", "length_ang": 1.653, "bond_order": 0.78, "charge": -0.87, "hydrogen_bonds_accepted": 1}, {"atoms": "Si2–Si3", "group": "SiH₂(Si)", "length_ang": 2.362, "bond_order": 0.92, "charge": 0.15}, {"atoms": "Si2–Si11", "group": "SiH₂(Si)", "length_ang": 2.343, "bond_order": 0.94, "charge": 0.18}, {"atoms": "Si2–O13", "group": "O(Si)", "length_ang": 1.668, "bond_order": 0.69, "charge": -0.99, "hydrogen_bonds_accepted": 1}]}], "barrier": {"at_25_C_kJ_per_mol": {"ωB97M-V": 113.0, "PBE0-D3(BJ)": 102.3, "r²SCAN-D4": 80.8, "LC-ωPBE-D3(BJ)": 135.5, "ωB97M-V in C-PCM": 120.5}, "range_over_the_methods_kJ_per_mol": 54.7, "that_range_as_percent_of_ωB97M-V's_barrier": 48, "by_ωB97M-V_it_runs": "from the separate reactants to saddle 2", "its_parts_by_ωB97M-V_kJ_per_mol": {"energy_in_a_vacuum": 68.4, "the_continuum": -12.1, "zero_point_energy": -1.3, "thermal_enthalpy": -1.3, "minus_T_times_entropy": 59.3}, "the_same_rise_by_the_structures'_B3LYP-D4_kJ_per_mol": 105.9}, "rates": [{"celsius": 25, "barrier_by_ωB97M-V_kJ_per_mol": 113.0, "log10_of_the_rate_per_second_with_1_mol_per_L_of_etchant_with_its_parts_together": {"ωB97M-V": -7.0, "PBE0-D3(BJ)": -5.1, "r²SCAN-D4": -1.4, "LC-ωPBE-D3(BJ)": -11.0, "ωB97M-V in C-PCM": -8.3}}, {"celsius": 80, "barrier_by_ωB97M-V_kJ_per_mol": 124.4, "log10_of_the_rate_per_second_with_1_mol_per_L_of_etchant_with_its_parts_together": {"ωB97M-V": -5.5, "PBE0-D3(BJ)": -4.0, "r²SCAN-D4": -0.7, "LC-ωPBE-D3(BJ)": -8.9, "ωB97M-V in C-PCM": -6.6}}], "another_path": {"mechanism": "oxidation in one step", "points": ["the reactants' complex", {"point": "saddle 3", "what": "Between the two ends of its descents, Si2–O12 forms, Si10–O12 forms, Si2–Si10 breaks, O12–O13 breaks, H34 moves from O12 to O16 and H42 moves from O17 to O13.", "unstable_mode_per_cm": "576i", "that_mode_mostly_changes": ["O12–O13", "Si2–O12", "Si10–O12"], "free_energy_at_25_C_kJ_per_mol": {"ωB97M-V": 136.5, "PBE0-D3(BJ)": 115.2, "r²SCAN-D4": 74.2, "LC-ωPBE-D3(BJ)": 162.3, "ωB97M-V in C-PCM": 134.6}, "energy_without_thermal_terms_by_ωB97M-V_kJ_per_mol": 80.1, "centre": "Si2", "centre's_charge": 0.67, "centre's_neighbours": [{"atoms": "Si2–Si10", "group": "SiH₂(Si), which leaves", "length_ang": 2.465, "bond_order": 0.72, "charge": 0.24}, {"atoms": "Si2–O1", "group": "OH", "length_ang": 1.689, "bond_order": 0.71, "charge": -0.85, "hydrogen_bonds_accepted": 1, "angle_from_the_leaving_atom": 125}, {"atoms": "Si2–Si3", "group": "SiH₂(Si)", "length_ang": 2.344, "bond_order": 0.96, "charge": 0.21, "angle_from_the_leaving_atom": 122}, {"atoms": "Si2–Si11", "group": "SiH₂(Si)", "length_ang": 2.416, "bond_order": 0.83, "charge": 0.14, "angle_from_the_leaving_atom": 92}, {"atoms": "Si2–O12", "group": "OH(O)", "length_ang": 2.069, "bond_order": 0.31, "charge": -0.44, "hydrogen_bonds_accepted": 0, "angle_from_the_leaving_atom": 69}], "other_changing_bonds": [{"atoms": "Si10–O12", "length_ang": 2.578, "bond_order": 0.15}, {"atoms": "O12–O13", "length_ang": 1.723, "bond_order": 0.72}, {"atoms": "O12–H34", "length_ang": 1.03, "bond_order": 0.65}, {"atoms": "O13–H42", "length_ang": 1.533, "bond_order": 0.18}, {"atoms": "O16–H34", "length_ang": 1.56, "bond_order": 0.18}, {"atoms": "O17–H42", "length_ang": 1.031, "bond_order": 0.65}]}, "the products' complex"], "barrier_at_25_C_kJ_per_mol": {"ωB97M-V": 136.5, "PBE0-D3(BJ)": 115.2, "r²SCAN-D4": 74.2, "LC-ωPBE-D3(BJ)": 162.3, "ωB97M-V in C-PCM": 134.6}}, "net_reaction": {"about": "That bond's reaction with the neutral reagent, between separate molecules in the continuum with no explicit water, each at 1 mol/L but for water, which is pure. The path's own products may differ from these, as by taking up water. Against eight measured equilibria, ωB97M-V's net reactions are 28 kJ/mol (109%) too favourable for the four in which HF replaces a borate's OH, and 6 (47%) off on average for the rest.", "smiles": "OO + O[Si]12[SiH2][SiH]3[SiH2][SiH]([SiH2][SiH]([SiH2]3)[SiH2]1)[SiH2]2 >> O + O[Si]12O[SiH2][SiH]3[SiH2][SiH]([SiH2][SiH]([SiH2]3)[SiH2]1)[SiH2]2", "free_energy_at_25_C_kJ_per_mol": {"ωB97M-V": -499.2, "PBE0-D3(BJ)": -472.6, "r²SCAN-D4": -487.7, "LC-ωPBE-D3(BJ)": -488.0, "CCSD(T)": -504.8, "ωB97M-V in C-PCM": -501.5}, "energy_without_thermal_terms_by_ωB97M-V_kJ_per_mol": -513.9}, "other_saddles_or_held_points": {"about": "These are the structures' own B3LYP-D4 energies, with no thermal terms, above the reactants' complex. None is on the paths above.", "list": [{"between": ["the reactants' complex", "an adduct"], "is_a_saddle": true, "energy_kJ_per_mol": 91.3, "changing_bonds_ang": ["Si–O 2.05", "O–H 1.28", "O–H 1.14"]}, {"between": ["an intermediate with the bond broken and a new group on the centre", "a side reaction's product"], "is_a_saddle": true, "energy_kJ_per_mol": 152.3, "changing_bonds_ang": ["Si–Si 4.00"]}]}, "starts_in_the_search": 8512, "series": ["A bond at a corner of a ten-atom cage cut from silicon and capped with H, as on a (111) face, in which what changes is the centre's groups", "Si–Si bonds of a centre with OH in cages cut from silicon, in which what changes is the site", "M(OH)–M′ in a ten-atom cage, as on a (111) face, in which what changes is the elements", "Si(OH)–Si at a corner of a ten-atom cage cut from silicon and capped with H, as on a (111) face with each etchant"], "structures_ang": {"the separate cluster": ["O -0.204 -1.137 -3.693", "Si -0.153 -0.662 -2.081", "Si -1.852 0.890 -1.586", "Si -1.662 1.619 0.638", "Si -1.861 -0.221 2.080", "Si -0.174 -1.782 1.607", "Si 1.921 -0.771 1.915", "Si 2.133 1.068 0.473", "Si 0.438 2.621 0.945", "Si 1.940 0.347 -1.755", "Si -0.368 -2.497 -0.622", "H -1.012 -1.572 -4.009", "H -1.753 2.056 -2.509", "H -3.186 0.258 -1.796", "H -2.740 2.609 0.932", "H -3.199 -0.854 1.909", "H -1.745 0.231 3.494", "H -0.305 -2.957 2.518", "H 2.060 -0.318 3.327", "H 3.004 -1.756 1.640", "H 3.468 1.706 0.664", "H 0.571 3.803 0.047", "H 0.571 3.095 2.350", "H 3.023 -0.627 -2.067", "H 2.088 1.509 -2.676", "H 0.688 -3.506 -0.920", "H -1.691 -3.151 -0.827"], "the reactants' complex": ["O 0.426 0.951 -1.245", "Si 0.065 0.035 0.132", "Si 1.429 0.678 1.935", "Si 0.979 -0.699 3.784", "Si 1.414 -2.933 3.208", "Si 0.052 -3.573 1.407", "Si -2.203 -3.340 2.018", "Si -2.648 -1.105 2.582", "Si -1.279 -0.474 4.381", "Si -2.199 0.260 0.722", "Si 0.509 -2.195 -0.439", "O -1.138 0.947 -3.505", "O -2.077 1.879 -2.937", "Cl -0.172 3.979 -1.515", "O 1.892 3.278 -3.607", "O 2.830 1.153 -2.557", "O 0.377 2.266 -5.362", "H 0.281 1.932 -1.194", "H 1.167 2.103 2.284", "H 2.860 0.556 1.539", "H 1.847 -0.295 4.928", "H 2.848 -3.089 2.838", "H 1.143 -3.814 4.378", "H 0.333 -4.992 1.042", "H -2.497 -4.221 3.182", "H -3.078 -3.761 0.889", "H -4.082 -0.961 2.968", "H -1.574 -1.336 5.559", "H -1.562 0.938 4.763", "H -3.059 -0.150 -0.422", "H -2.502 1.682 1.044", "H -0.338 -2.590 -1.599", "H 1.936 -2.332 -0.841", "H -0.553 0.718 -2.737", "H -1.509 2.626 -2.615", "H 3.557 1.286 -1.929", "H 1.245 3.601 -2.906", "H 2.357 2.450 -3.191", "H 2.039 0.939 -2.007", "H 1.296 2.913 -4.381", "H -0.239 1.772 -4.764", "H -0.172 2.916 -5.828"], "saddle 1": ["O -1.684 -2.003 1.830", "Si -1.152 -0.799 0.740", "Si 0.092 -1.594 -1.091", "Si 0.392 0.040 -2.753", "Si -1.656 0.231 -3.879", "Si -3.294 0.858 -2.321", "Si -2.740 3.028 -1.634", "Si -0.728 2.906 -0.439", "Si 0.979 2.120 -1.843", "Si -1.015 1.468 1.399", "Si -3.278 -0.570 -0.449", "O 0.857 -2.329 2.288", "O 0.518 -0.950 1.955", "Cl 4.331 -0.432 3.969", "O 3.913 -0.588 -0.635", "O 1.994 -2.102 4.510", "O 2.651 0.168 1.516", "H -2.468 -2.511 1.575", "H -0.664 -2.712 -1.731", "H 1.419 -2.154 -0.708", "H 1.457 -0.401 -3.702", "H -1.575 1.241 -4.973", "H -1.995 -1.079 -4.504", "H -4.632 0.869 -2.986", "H -2.600 3.938 -2.806", "H -3.801 3.591 -0.751", "H -0.355 4.261 0.070", "H 2.258 2.010 -1.088", "H 1.199 3.095 -2.949", "H -2.307 1.822 2.058", "H 0.060 1.778 2.382", "H -4.370 -0.067 0.446", "H -3.770 -1.900 -0.935", "H 1.498 -2.241 3.590", "H -0.056 -2.701 2.358", "H 3.844 0.111 -1.305", "H 3.119 -0.155 0.677", "H 3.489 -1.362 -1.041", "H 2.841 -1.534 4.344", "H 2.279 -2.974 4.842", "H 3.250 -0.013 2.298", "H 1.700 -0.362 1.677"], "intermediate 1": ["O 0.317 -2.702 0.206", "Si 0.392 -0.969 0.379", "Si -1.249 0.491 -0.511", "Si -0.406 2.655 -0.886", "Si 0.965 2.620 -2.786", "Si 2.692 1.093 -2.377", "Si 3.994 2.019 -0.662", "Si 2.704 2.051 1.296", "Si 0.807 3.393 0.981", "Si 2.058 -0.146 1.823", "Si 1.800 -0.957 -1.643", "O -0.443 -2.212 2.810", "O -0.857 -1.176 1.865", "Cl -3.776 -3.154 -1.044", "O -3.222 -1.925 1.641", "O -4.781 0.103 2.002", "O -0.971 -3.779 -1.621", "H 0.050 -3.155 1.028", "H -1.668 -0.062 -1.832", "H -2.491 0.641 0.298", "H -1.563 3.573 -1.109", "H 0.153 2.202 -3.964", "H 1.506 3.979 -3.073", "H 3.529 0.936 -3.606", "H 5.217 1.199 -0.425", "H 4.441 3.397 -1.012", "H 3.511 2.600 2.427", "H 1.217 4.813 0.789", "H -0.058 3.339 2.194", "H 1.640 -0.170 3.258", "H 3.271 -1.011 1.723", "H 2.989 -1.853 -1.462", "H 1.077 -1.535 -2.824", "H -0.017 -1.693 3.517", "H -3.851 -1.131 1.763", "H -3.392 -2.322 0.730", "H -0.716 -3.387 -2.477", "H -2.218 -1.577 1.688", "H -5.720 -0.104 1.864", "H -4.573 0.782 1.338", "H -1.961 -3.550 -1.457", "H -0.394 -3.313 -0.850"], "saddle 2": ["O 1.650 0.211 1.763", "Si 0.474 0.394 0.499", "Si 2.233 0.695 -1.217", "Si 1.577 1.307 -3.393", "Si 0.305 3.274 -3.313", "Si -1.407 2.979 -1.739", "Si -2.773 1.168 -2.343", "Si -1.499 -0.767 -2.715", "Si 0.169 -0.330 -4.301", "Si -0.430 -1.492 -0.746", "Si -0.423 2.572 0.355", "O -1.031 0.311 2.951", "O -0.777 -0.343 1.506", "Cl 1.537 -1.534 5.856", "O -0.197 -3.460 2.505", "O 1.970 -1.997 2.938", "O -1.043 -1.746 4.342", "H 2.519 0.618 1.618", "H 3.188 1.765 -0.772", "H 3.086 -0.528 -1.362", "H 2.757 1.511 -4.287", "H 1.147 4.433 -2.901", "H -0.257 3.587 -4.658", "H -2.246 4.212 -1.670", "H -3.535 1.500 -3.580", "H -3.770 0.915 -1.263", "H -2.404 -1.850 -3.204", "H 0.920 -1.587 -4.580", "H -0.419 0.138 -5.589", "H -1.343 -2.477 -0.090", "H 0.761 -2.295 -1.162", "H 0.664 3.580 0.539", "H -1.448 2.856 1.404", "H -1.931 0.658 2.819", "H -1.077 -0.846 3.765", "H 1.891 -1.833 3.937", "H -0.653 -3.351 1.652", "H 1.202 -2.598 2.688", "H 1.832 -1.081 2.455", "H -0.153 -4.417 2.667", "H -0.227 -1.673 4.937", "H -0.837 -2.480 3.689"], "the products' complex": ["O -1.284 2.306 0.267", "Si -0.540 1.009 -0.439", "Si -1.811 0.218 -2.266", "Si -0.696 -1.436 -3.513", "Si 1.510 -0.788 -3.985", "Si 2.637 -0.305 -1.983", "Si 2.589 -2.158 -0.530", "Si 0.479 -3.176 -0.294", "Si -0.574 -3.480 -2.367", "Si -0.866 -1.756 1.001", "Si 1.635 1.612 -1.069", "O -0.028 2.093 3.879", "O -0.347 -0.196 0.698", "Cl -3.971 1.641 1.407", "O -2.293 0.901 3.889", "O -0.113 3.923 2.100", "O 1.534 0.391 2.742", "H -2.208 2.148 0.626", "H -2.034 1.393 -3.155", "H -3.140 -0.285 -1.823", "H -1.439 -1.642 -4.790", "H 1.527 0.417 -4.860", "H 2.194 -1.894 -4.711", "H 4.069 -0.012 -2.281", "H 3.089 -1.753 0.813", "H 3.535 -3.173 -1.075", "H 0.639 -4.489 0.396", "H 0.187 -4.452 -3.199", "H -1.938 -4.035 -2.140", "H -2.304 -1.859 0.646", "H -0.706 -1.980 2.458", "H 2.393 2.095 0.119", "H 1.610 2.692 -2.092", "H -0.086 2.878 3.213", "H -0.943 1.618 3.878", "H -2.836 1.104 3.082", "H 2.335 0.797 2.373", "H -2.177 -0.063 3.886", "H -0.548 3.420 1.366", "H -0.700 4.670 2.293", "H 0.641 1.433 3.473", "H 0.976 0.171 1.968"], "saddle 3": ["O 1.592 -0.472 -1.523", "Si 0.302 -0.046 -0.520", "Si 0.076 2.288 -0.543", "Si -2.001 2.948 0.318", "Si -3.663 2.301 -1.207", "Si -3.642 -0.034 -1.434", "Si -4.256 -0.928 0.641", "Si -2.520 -0.412 2.126", "Si -2.306 1.908 2.396", "Si -0.543 -1.425 1.340", "Si -1.478 -0.765 -1.986", "O 1.558 0.052 1.122", "O 3.025 0.903 1.427", "Cl 2.667 -3.327 -1.589", "O 5.256 -1.592 -1.141", "O 2.876 -2.167 1.298", "O 3.887 0.561 -0.944", "H 1.838 -1.434 -1.616", "H 1.180 2.939 0.217", "H 0.182 2.720 -1.965", "H -2.011 4.430 0.489", "H -3.396 2.956 -2.518", "H -5.002 2.751 -0.734", "H -4.608 -0.447 -2.493", "H -4.416 -2.406 0.563", "H -5.539 -0.340 1.115", "H -2.768 -1.034 3.460", "H -1.149 2.206 3.284", "H -3.539 2.421 3.056", "H -0.856 -2.698 0.631", "H 0.267 -1.786 2.528", "H -1.478 -2.249 -2.125", "H -1.137 -0.200 -3.326", "H 2.039 -0.853 1.225", "H 2.622 1.785 1.530", "H 4.512 -0.257 -0.995", "H 5.849 -1.598 -1.909", "H 4.533 -2.229 -1.360", "H 2.810 -2.650 0.438", "H 2.570 -2.793 1.972", "H 2.995 0.214 -1.292", "H 3.672 0.755 0.045"]}, "run_times": ["search by a learned potential (OrbMol-v2) plus a model of solvation (42 atoms): 861 s on 32 vCPUs (AMD EPYC).", "convergence of saddles, with the descents to their ends, by B3LYP-D4 in C-PCM water, in PySCF, 13 runs (42 atoms): 357 to 4,935 s each on 32 vCPUs (AMD EPYC, Intel Xeon).", "relaxation of the lowest candidates by B3LYP-D4 in C-PCM water, in PySCF, 5 runs (42 atoms): 202 to 1,935 s each on 32 vCPUs (AMD EPYC, Intel Xeon).", "vibrations by B3LYP-D4 in C-PCM water, in PySCF, 20 runs (27 to 42 atoms): 783 to 2,622 s each on 32 vCPUs (AMD EPYC, Intel Xeon).", "def2-TZVPD single points in PySCF, in four functionals in SMD water, and in ωB97M-V also in C-PCM and a vacuum, 7 runs (42 atoms): 1,122 to 2,067 s each on 16 vCPUs (AMD EPYC, Intel Xeon).", "search by a learned potential (OrbMol-v2) plus a model of solvation, 3 runs (15 to 28 atoms): 60 to 351 s each on 16 vCPUs (AMD EPYC).", "relaxation of the lowest candidates by B3LYP-D4 in C-PCM water, in PySCF, 2 runs (27 to 28 atoms): 78 to 476 s each on 16 vCPUs (AMD EPYC).", "relaxation of the lowest candidates by B3LYP-D4 in C-PCM water, in PySCF, 3 runs (3 to 15 atoms): 17 to 183 s each on 4 vCPUs (AMD EPYC).", "vibrations by B3LYP-D4 in C-PCM water, in PySCF, 3 runs (3 to 15 atoms): 7 to 344 s each on 4 vCPUs (AMD EPYC).", "search by a learned potential (OrbMol-v2) plus a model of solvation, 2 runs (3 to 4 atoms): 10 to 60 s each on 4 vCPUs (AMD EPYC).", "def2-TZVPD single points in PySCF, in four functionals in SMD water, and in ωB97M-V also in C-PCM and a vacuum, 2 runs (27 to 28 atoms): 598 to 723 s each on 8 vCPUs (AMD EPYC, Intel Xeon).", "def2-TZVPD single points in PySCF, in four functionals in SMD water, and in ωB97M-V also in C-PCM and a vacuum, 3 runs (3 to 15 atoms): 18 to 175 s each on 4 vCPUs (AMD EPYC)."]}